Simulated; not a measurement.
{"formula": "C13H11ClCuN3", "space_group": "Cmc2_1", "property": "point defect", "of": {"defect": "S on Cl's site"}, "method": {"name": "DD-RSH-CAM supercell at one k-point, with the atoms held where r²SCAN+rVV10 left them after a search in PBEsol, and corrected for its size", "program": "VASP 6.6.1, with our DFT code for the band gap and the permittivities, and pydefect 0.10.1 for the correction", "known_error": "Four deep acceptors' levels were 0.4 to 1.2 eV deeper than measured."}, "notes": ["Charges from +1 to −1 were calculated, in a supercell of 116 atoms whose images lie 11.5 Å apart. There, at one mean-value k-point, away from Γ, VASP relaxed ten defect structures with PBEsol, and then, with r²SCAN+rVV10, the best at each charge that the defect held. A relaxation stops, often at its first step in the second functional, once it is predicted to gain under 4 meV more in the first or 8 meV in the second, and that gain is counted. One that runs out of steps may have up to 50 meV left. The size correction (after Kumagai and Oba) uses a static permittivity of 3.7 to 7.7 by axis.", "Only the nearest neighbours are listed, so longer bonds may be left out.", "The remaining notes are on the crystal's structure and ground state.", "r²SCAN binds monovalent Cu in halides too weakly against divalent Cu and the metal, by 0.3 to 0.5 eV for each Cu atom in our tests against measurement. So it makes the real CuCl, CuBr and CuI unstable, and halides with less Cu too stable.", "r²SCAN+rVV10 puts Cu's and Ag's filled d levels too high, so such a compound's gap is typically 0.6 to 1.1 eV too narrow, and can close."], "caution": "Some of these results are doubtful; see the notes after them.", "values": {"host_band_gap_eV": 3.53, "stable_charges": [0, -1], "further_charges_may_be_stable": true, "transition_levels": [{"charges": "0/-1", "above_valence_band_eV": 2.95, "below_conduction_band_eV": 0.59}]}, "structure": {"cell": {"a": 13.833, "b": 11.519, "c": 7.121}, "sites": [["Cu", "4a", 0, 0.1105, 0.0022], ["C", "4a", 0, 0.4906, 0.2332], ["C", "8b", 0.0852, 0.3202, 0.1176], ["C", "8b", 0.0874, 0.4351, 0.196], ["C", "8b", 0.1724, 0.263, 0.0785], ["C", "8b", 0.1789, 0.4867, 0.2321], ["C", "8b", 0.2371, 0.0699, 0.6915], ["C", "8b", 0.2392, 0.1837, 0.6115], ["N", "4a", 0, 0.2661, 0.0797], ["N", "8b", 0.1537, 0.2384, 0.5751], ["H", "4a", 0, 0.4219, 0.7903], ["H", "8b", 0.0964, 0.1861, 0.5489], ["H", "8b", 0.157, 0.3093, 0.4917], ["H", "8b", 0.1699, 0.1766, 0.0172], ["H", "8b", 0.1676, 0.0297, 0.7197], ["H", "8b", 0.1805, 0.4268, 0.7925], ["Cl", "4a", 0, 0.054, 0.3749]], "relaxed_in": "r²SCAN+rVV10", "starting_structure": "a measured one from the Crystallography Open Database"}, "ground_state": {"method": "r²SCAN+rVV10", "program": "our DFT code", "energy_above_hull_meV_per_atom": 166, "magnetic_order": "none"}, "notes_on_the_results": {"notes": ["VASP then ran DD-RSH-CAM on three of the defect's structures and on the perfect cell, with the atoms held. Those are the states that were stable in r²SCAN or might become so, and the hybrid hasn't tested any other charge. The valence-band top is the perfect cell's highest level, moved by r²SCAN's step from its k-point to the true top, and the gap of 3.5 eV is DD-RSH-CAM's by our DFT code. DD-RSH-CAM's share of exact exchange falls from 100% at short range to 26% at long range, which is the inverse of the crystal's electronic permittivity, and is half way between at 0.4 Å. In our tests DD-RSH-CAM gives Cu₂O its measured gap, but makes those of CuCl, CuBr and CuI 0.5 to 0.8 eV too wide.", "As the Fermi level rises through the gap, the defect's charge goes from 0 to −1. (0/−1) lies 2.95 eV above the valence-band top and 0.59 eV below the conduction-band bottom. No positive state was found to be stable in the gap.", "Counting from the valence-band top, the study from r²SCAN+rVV10's energies, in HSE06's gap of 2.5 eV, has (0/−1) at 1.71 eV. That puts (0/−1) 0.76 eV below HSE06's conduction-band bottom.", "At a charge of −1, it has 2 Cu at 2.08 to 2.18 Å and 2 H at 2.19 Å, where Cl had 1 Cu at 2.10 Å and 2 H at 2.37 Å. At a charge of 0, with one unpaired electron and 87% of the atoms' spin on one Cu, it has 2 Cu at 2.07 to 2.20 Å and 2 H at 2.29 Å, where Cl had 1 Cu at 2.10 Å and 2 H at 2.37 Å.", "At a charge of 0, DD-RSH-CAM leaves a force of 0.8 eV/Å, net of any in the perfect cell, on an atom, so that state might gain up to some tenths of an eV by relaxing.", "The study in r²SCAN has these doubts, which the hybrid hasn't tested. A second hole may bond this S to a neighbouring anion, and the search began from few such forms, if any. In our runs most acceptors of this kind with so deep a level also had a stable positive charge, so one may have been missed here, with its level.", "The remaining notes are on the crystal's structure and ground state.", "Its volume ends 5% smaller than in the measured structure from which it began. The calculation leaves out thermal and zero-point expansion."]}, "run_times": {"this_property": ["Our DFT code, r²SCAN DFPT permittivity and Born charges with their ground state (58 atoms, 32 k-points, further k-points of its own for the field's response): 1.8 min on 16 vCPUs (Intel Xeon).", "Our DFT code, RPA@r²SCAN dielectric matrix at one q-point with its ground state (58 atoms, 2 k-points, 2,367 empty bands, 100 eV screening cutoff): 4.7 min on 16 vCPUs (Intel Xeon).", "Our DFT code, DD-RSH-CAM single point (58 atoms, 16 k-points): 2.1 min on 32 vCPUs (Intel Xeon).", "Our DFT code, DD-RSH-CAM's screened stand-in single point with band energies (58 atoms, 16 k-points, bands at 2 k-points): 3.3 min on 32 vCPUs (Intel Xeon).", "Our DFT code, r²SCAN single point (58 atoms, 16 k-points): 22 s on 4 vCPUs (AMD EPYC).", "Our DFT code, r²SCAN single point (58 atoms, 64 k-points): 21 s on 16 vCPUs (AMD EPYC).", "Our DFT code, r²SCAN single point with band energies, 2 runs (58 atoms, 16 k-points): 21 s (bands at 23 k-points) and 37 s (bands at 47 k-points) on 16 vCPUs (AMD EPYC).", "Our DFT code, HSE06 single point with band energies (58 atoms, 36 k-points, bands at 3 k-points): 4.4 min on 32 vCPUs (Intel Xeon).", "Our DFT code, r²SCAN single point with band energies (58 atoms, 36 k-points, bands at 4 k-points): 17 s on 16 vCPUs (Intel Xeon).", "Our DFT code, r²SCAN DFPT Γ-point phonons, permittivity and Born charges with their ground state (58 atoms, 32 k-points, further k-points of its own for the field's response): 3.2 min on 16 vCPUs (Intel Xeon).", "pydefect, finite-size charge corrections, 12 runs: 2 to 3 s each on 4 vCPUs, summing to 29 s.", "Its runs, timed or not, include those on the perfect crystal, and the semilocal search for the defect's structures."]}}